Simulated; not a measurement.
{"formula": "C4H10Cl3N2O2U", "space_group": "P-1", "property": "Bader charges", "method": {"name": "r²SCAN+rVV10, with Bader's analysis of the density", "program": "our DFT code", "known_error": "In our tests on over 100 crystals, our DFT code's and VASP's mean charges of an element differed by 0.01 e in the median, and by about 0.3 e at most, in perchlorates, where our DFT code's match a calculation with all the electrons."}, "notes": ["Sites are numbered by element in the order of the structure's list, and are given only where an element's atoms differ by 0.05 e or more.", "A Bader charge is not an oxidation state: in a salt it's usually smaller, and in an alloy it also counts how the atoms share the space.", "Our own script averages the atoms' charges, and gives any maximum of the density on a bond between two like atoms of a non-metal or metalloid to those atoms.", "The values leave out spin–orbit coupling.", "The remaining notes are on the crystal's structure and ground state.", "A partly filled 5f shell has several states in r²SCAN, and a calculation can end in one that is up to 0.1 eV per atom above the lowest, with another gap and another ranking of the magnetic orders.", "The ground state's moments on uranium are the spins alone, without the orbital moments that spin–orbit coupling brings. The real moments on uranium, and their order, may be quite different, or they may vanish.", "r²SCAN puts the filled 5f levels of uranium too high and the empty ones too low, so the real gap may be much wider than r²SCAN's.", "With spin–orbit coupling a gap in r²SCAN+rVV10 is usually too narrow, so it needn't be nearer the real one than the gap without.", "r²SCAN+rVV10 can choose the wrong magnetic order, or give one to a crystal that really has none."], "caution": "The crystal's structure or ground state is in some doubt; see the notes after the results.", "values": {"mean_charges_e": {"N": -1.39, "H": 0.32, "U": 2.24, "C": 0.52, "O": -1.27, "Cl": -0.74}, "charges_of_unlike_sites_e": {"H1": 0.65, "H2": 0.62, "H3": 0.11, "H4": 0.12, "H5": 0.12, "H6": 0.11, "H7": 0.12, "H8": 0.62, "H9": 0.62, "H10": 0.1, "C1": 0.98, "C2": 0.06, "C3": 0.08, "C4": 0.98}, "mean_basin_volumes_Å3": {"N": 20.5, "H": 4.5, "U": 19.7, "C": 10.3, "O": 17.3, "Cl": 30.8}}, "structure": {"cell": {"a": 6.954, "b": 8.619, "c": 10.305, "alpha": 110.54, "beta": 104.11, "gamma": 92.89}, "sites": [["N", "2i", 0.1465, 0.3073, 0.4594], ["N", "2i", 0.3558, 0.0459, 0.2051], ["H", "2i", 0.0949, 0.3416, 0.2955], ["H", "2i", 0.1307, 0.4896, 0.2431], ["H", "2i", 0.0911, 0.1048, 0.6502], ["H", "2i", 0.2505, 0.0017, 0.5446], ["H", "2i", 0.2654, 0.6776, 0.6721], ["H", "2i", 0.3899, 0.6378, 0.535], ["H", "2i", 0.3514, 0.1828, 0.7041], ["H", "2i", 0.4392, 0.1367, 0.9667], ["H", "2i", 0.4774, 0.3279, 0.0104], ["H", "2i", 0.4792, 0.5725, 0.6828], ["U", "2i", 0.1221, 0.7739, 0.043], ["C", "2i", 0.1802, 0.2262, 0.5281], ["C", "2i", 0.2203, 0.1225, 0.6119], ["C", "2i", 0.4112, 0.6696, 0.6503], ["C", "2i", 0.4604, 0.172, 0.2697], ["O", "2i", 0.0794, 0.3698, 0.2091], ["O", "2i", 0.4526, 0.7682, -0.0072], ["Cl", "2i", 0.1406, 0.9885, 0.8768], ["Cl", "2i", 0.213, 0.4359, 0.9491], ["Cl", "2i", 0.2627, 0.7435, 0.3091]], "relaxed_in": "r²SCAN+rVV10", "starting_structure": "a calculated one from the Open Quantum Materials Database"}, "ground_state": {"method": "r²SCAN+rVV10", "program": "our DFT code", "energy_above_hull_meV_per_atom": 238, "magnetic_order": "antiferromagnetic"}, "notes_on_the_results": {"notes": ["The remaining notes are on the crystal's structure and ground state.", "The ground state's band edges weren't searched for again with spin–orbit coupling, so its gap with that may be too wide."]}, "run_times": {"this_property": ["Our DFT code, r²SCAN+rVV10 single point with Bader charges (88 atoms, 48 k-points, spin-polarised): 8.2 min on 16 vCPUs (AMD EPYC)."]}}